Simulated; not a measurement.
{"formula": "Mg(N3)2·6H2O", "space_group": "Fmmm", "property": "orbital make-up of the electronic states", "method": {"name": "r²SCAN+rVV10, with Löwdin's projections of the states", "program": "our DFT code", "known_error": "In our tests on 61 crystals, our DFT code and VASP agreed within 0.05 eV on a centre and 1 point on a share nine times in ten, but another choice of orbitals often changes a share by 10 to 60% of itself, and typically moves a centre by 0.1 eV, or by 0.3 for an early metal's d and 0.7 for a metal's p."}, "notes": ["Our DFT code projects the states on free atoms' orbitals, made orthogonal by Löwdin's method, and our own script averages over energy, so counts and shares are approximate.", "A shell's centre is the mean energy of the middle 80% of its filled states, over all its element's atoms, and its marks are the means around their 10% and 90% points. Its count includes its share of the bonds, so a formally empty shell has one too.", "What a shell has below the lowest energy that is counted, as in the 2s bands of N, O and F, is left out, so its count can be short.", "Energies are from the valence-band top, and states are counted down to −12 eV. A shell may have gaps between its marks, so its centre is a mean and needn't be a level. Weight in a distant band can pull a mark far out, and the centre too.", "The shares of the highest filled and the lowest empty state are means over any states that are degenerate with them. Those within 0.3 eV can differ, since a flatter band nearby can outweigh that state.", "The rest of the states lies in shells that aren't named, such as most elements' outer s, or in no orbital, as between the atoms. Most metals' empty p shells aren't projected on, so their neighbours' counts and shares take in part of that weight.", "The remaining notes are on the crystal's structure and ground state.", "r²SCAN makes azides too stable beside N₂. So an azide can seem stable though the real one would release energy by giving off N₂.", "In a crystal of molecules, the gap in r²SCAN+rVV10 was typically 35 to 45% narrower than by G₀W₀ in our tests."], "values": {"filled_shells": {"O 2p": {"electrons_per_atom": 5.1, "centre_eV": -4.17, "lower_mark_eV": -8.0, "upper_mark_eV": -1.5}, "N 2p": {"electrons_per_atom": 3.2, "centre_eV": -3.99, "lower_mark_eV": -7.3, "upper_mark_eV": -0.2}, "H 1s": {"electrons_per_atom": 0.4, "centre_eV": -7.5, "lower_mark_eV": -8.4, "upper_mark_eV": -4.8}}, "shares_within_0.3_eV_of_the_valence_band_top_percent": {"N 2p": 92, "O 2p": 6, "H 1s": 1, "the rest": 1}, "shares_within_0.3_eV_of_the_conduction_band_bottom_percent": {"N 2p": 65, "H 1s": 17, "O 2p": 4, "the rest": 14}, "shares_of_the_highest_filled_state_percent": {"N 2p": 94, "O 2p": 5, "H 1s": 1, "the rest": 1}, "shares_of_the_lowest_empty_state_percent": {"N 2p": 57, "H 1s": 21, "O 2p": 2, "the rest": 20}}, "structure": {"cell": {"a": 6.252, "b": 11.356, "c": 13.078}, "sites": [["Mg", "4a", 0, 0, 0], ["O", "8h", 0, 0.178, 0], ["O", "16n", 0.2278, 0, 0.1159], ["N", "8c", 0, 0.25, 0.25], ["N", "16m", 0, 0.1896, 0.3226], ["H", "16m", 0, 0.2291, 0.0604], ["H", "32p", 0.192, 0.0685, 0.3608]], "relaxed_in": "r²SCAN+rVV10", "starting_structure": "a calculated one from the Materials Project"}, "ground_state": {"method": "r²SCAN+rVV10", "program": "our DFT code", "energy_above_hull_meV_per_atom": 152, "magnetic_order": "none"}, "run_times": {"this_property": ["Our DFT code, r²SCAN+rVV10 single point with density of states (25 atoms, 5×5×5 k-mesh, 11×11×11 k-mesh for the density of states): 15 s on 16 vCPUs (AMD EPYC)."]}}